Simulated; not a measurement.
{"formula": "Ba2Ir3AuSn4", "space_group": "P-4m2", "property": "relaxed structure and formation energy", "method": {"name": "r²SCAN", "program": "dft", "known_error": "On alloys and other crystals with few anions or none in our tests, it missed measured formation enthalpies by 0.05 eV per atom and volumes by 1.5% on average. Its competing phases and elements may have used any of our builds. Put on one zero, their energies agreed within 0.13 meV per atom in nine of ten, but about one magnetic run in fifty ended in another state."}, "notes": ["A learned potential took the relaxation's first steps, and DFT finished it. No distortion of lower symmetry was looked for, except any that an order of spins or orbitals brings, so the crystal may be unstable against one.", "The values with spin–orbit coupling rest on a further run, with no atom moved. All the others leave it out.", "The hull is built from a list of measured and predicted phases of these elements, in the same method. Most of those were relaxed by a learned potential and then loosely by DFT, which in a few left the potential's cell as it was.", "In our tests the cohesive energies of 22 transition metals missed by 0.4 eV per atom on average, and a compound carries its elements' errors in proportion.", "The states at the Fermi level are averaged over about 0.1 eV.", "A label such as Ir1 counts that element's sites, in the structure's order.", "The formation energy is relative to bcc Ba, fcc Ir, fcc Au and grey Sn.", "Our list of phases has no other structure of this formula, so none was compared.", "r²SCAN puts grey tin, the reference for Sn, about 0.1 eV per atom too far below white tin, the metal (against the real difference in Mehl et al., arXiv:2010.07168). So a metal's formation energy can be about 0.1 eV too high for each Sn atom, as our fit to measured intermetallics also finds, with a wide scatter. That changes its energy above the hull only where elemental Sn is a competing phase."], "values": {"formation_energy_eV_per_atom": -0.486, "energy_above_hull_meV_per_atom": 73, "cohesive_energy_eV_per_atom": 4.68, "band_gap_eV": 0.0, "states_at_fermi_level_per_eV_per_atom": 0.66, "unenhanced_sommerfeld_coefficient_mJ_per_K2_per_mol_of_atoms": 1.56, "density_g_per_cm3": 10.51, "volume_Å3_per_atom": 24.06, "magnetic_order": "none", "formation_energy_with_spin_orbit_eV_per_atom": -0.477, "band_gap_with_spin_orbit_eV": 0.0, "states_at_fermi_level_with_spin_orbit_per_eV_per_atom": 0.69, "dimensions_of_bonding": 3, "is_polar": false, "nearest_neighbours_Å": {"Ir–Sn": 2.66, "Au–Sn": 2.74, "Ba–Ir": 3.54}, "neighbours": {"Ba": "6 Ir (2 at 3.54 and 4 at 3.64 Å), 2 Au at 3.54 Å and 8 Sn (4 at 3.59 and 4 at 3.60 Å) [1 more Sn at 3.98 Å]", "Ir1": "4 Sn at 2.74 Å, 4 Au at 3.36 Å and 4 Ba at 3.54 Å", "Ir2": "5 Sn (1 at 2.66 and 4 at 2.71 Å) and 4 Ba at 3.64 Å", "Au": "4 Sn at 2.74 Å, 4 Ir at 3.36 Å and 4 Ba at 3.54 Å", "Sn1 and Sn2": "4 Ir at 2.71 Å, 4 Sn at 3.36 Å and 4 Ba at 3.60 Å", "Sn3": "3 Ir (1 at 2.66 and 2 at 2.74 Å), 2 Au at 2.74 Å and 4 Ba at 3.59 Å [1 more Ba at 3.98 Å]"}, "lowest_mixture_of_other_formulas": [{"formula": "Ba2Ir4Sn5", "space_group": "Cmcm", "share_of_atoms": 0.733, "formation_energy_eV_per_atom": -0.516, "structure_is_by_analogy": true}, {"formula": "BaAu2", "space_group": "P6/mmm", "share_of_atoms": 0.125, "formation_energy_eV_per_atom": -0.816, "structure_is_from": "the Materials Project"}, {"formula": "BaIr4Sn6", "space_group": "I-42m", "share_of_atoms": 0.092, "formation_energy_eV_per_atom": -0.419, "structure_is_from": "OQMD"}, {"formula": "BaAuSn", "space_group": "Imm2", "share_of_atoms": 0.05, "formation_energy_eV_per_atom": -0.807, "structure_is_from": "OQMD"}], "energy_above_that_mixture_meV_per_atom": 73}, "structure": {"cell": {"a": 4.756, "c": 10.636}, "sites": [["Ba", "2g", 0, 0.5, 0.2464], ["Ir", "1a", 0, 0, 0], ["Ir", "2g", 0, 0.5, 0.6223], ["Au", "1b", 0.5, 0.5, 0], ["Sn", "1c", 0.5, 0.5, 0.5], ["Sn", "1d", 0, 0, 0.5], ["Sn", "2g", 0, 0.5, 0.8724]], "relaxed_in": "r²SCAN", "before_relaxation": {"source": "a calculated one from the Alexandria database", "space_group": "P-4m2", "cell": {"a": 4.796, "c": 10.704}, "sites": [["Ba", "2g", 0, 0.5, 0.247], ["Ir", "1a", 0, 0, 0], ["Ir", "2g", 0, 0.5, 0.6216], ["Au", "1b", 0.5, 0.5, 0], ["Sn", "1c", 0.5, 0.5, 0.5], ["Sn", "1d", 0, 0, 0.5], ["Sn", "2g", 0, 0.5, 0.8723]]}}, "notes_on_the_results": {"notes": ["No lower state came from starting with parallel or opposed spins."]}, "run_times": {"relaxation_and_ground_state": ["The learned potential PET-MAD, first guess at the structure, which DFT may not use (10 atoms): 20 s on 4 vCPUs (AMD EPYC).", "r²SCAN single point, 8 runs: from 16 s (10 atoms, 128 k-points, light settings) to 56 s (20 atoms, 64 k-points, spin-polarised, light settings) on 4 vCPUs (AMD EPYC), summing to 4.5 min.", "r²SCAN single point (20 atoms, 64 k-points, spin-polarised, light settings): 25 s on 16 vCPUs (AMD EPYC).", "r²SCAN relaxation, 2 runs (10 atoms, 5 steps): 14 s (192 k-points) and 22 s (384 k-points) on 16 vCPUs (AMD EPYC).", "r²SCAN single point with band energies (10 atoms, 192 k-points, bands at 121 k-points): 21 s on 16 vCPUs (AMD EPYC).", "r²SCAN single point with density of states (10 atoms, 72 k-points, 576-point k-mesh for the density of states): 32 s on 4 vCPUs (AMD EPYC).", "r²SCAN+SOC single point with density of states (10 atoms, 72 k-points, 576-point k-mesh for the density of states): 33 s on 16 vCPUs (AMD EPYC).", "Together these used 52 vCPU-minutes."]}}